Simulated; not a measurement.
{"reaction": "Al(nPr)3 → Al(nPr)2 + nPr", "what": "Loss of nPr from tripropylaluminium as a radical, in the gas", "ligands": {"nPr": "propyl"}, "about": "Each species is calculated as one uncharged molecule in vacuum, in its lowest form found, whatever its form in a real solid, liquid or vapour. Molecules are chosen to fill series, and some have never been made.", "series": ["Loss of nPr from M(nPr)3 as a radical, in the gas", "Loss of X from AlX3 as a radical, in the gas", "Loss of nPr from Al(nPr)Z2 as a radical, in the gas"], "method": {"program": "The DFT code, in Gaussian basis sets, with all electrons and scalar relativity (X2C).", "structures": "Shapes, conformers and spins were searched with the learned potential OrbMol-v2. The lowest few of each spin were then relaxed in PBE0-D3(BJ), which also gave the harmonic vibrations. That used x2c-TZVPPall on C and H, and the energies' basis on other atoms.", "energies": "Single points on those structures, each with a search for lower electronic states, in x2c-TZVPPall (quadruple zeta from K on) with added diffuse functions, and with no counterpoise correction. Open shells are unrestricted, and so is a singlet where that lowers it. Each species has the spin that is lowest in ωB97M-V, which is the main method. ωB97M(2) is a double hybrid.", "CCSD(T)": "On restricted Hartree–Fock orbitals, in x2c-TZVPPall, plus MP2's change on going to x2c-QZVPPall with added diffuse functions. Hf to Hg instead have cc-pwCVTZ-PP and cc-pwCVQZ-PP, with core potentials. The valence is correlated, with any shells just under it, and the rest is frozen. It isn't extrapolated to a complete basis.", "thermal_terms": "An ideal gas at 1 bar, of rigid rotors with PBE0-D3(BJ)'s unscaled harmonic vibrations. The entropy of modes under about 100 cm⁻¹ is damped by Grimme's formula. Only one conformer counts, so entropies and free energies of floppy molecules are rough. All the methods share these terms, and the spin–orbit shift.", "charges_and_bond_orders": "Intrinsic charges and spin populations come from the DFT code's own form of intrinsic atomic orbitals, and bond orders are Wiberg–Mayer indices in similar orbitals.", "spin_orbit_coupling": "Only degenerate radicals' first-order lowering is counted, from their PBE0 orbitals, or for a free atom from the DFT code's built-in PBE atom."}, "check_against_measurements": "This reaction counts as unchecked, as the check had too few cases like it. On 36 measured main-group bond enthalpies (nearly all to H, halogens or alkyls, and none of them to Ga or In), ωB97M-V is off by a mean of 10 kJ/mol (3.1%), and passes the marks that were set beforehand.", "check_of_the_search": "Of 139 random reactions that were searched again, with 2.5 times the effort and other random starts, 0 of 263 species and 2 of 32 saddles came out over 4 kJ/mol lower. The largest fall in a barrier was 41 kJ/mol (13%). The reaction enthalpies moved by a mean of 0.1 kJ/mol (0.04%). That leaves out 1 whose repeat hadn't ended.", "products_less_reactants": {"enthalpy_at_298_K_kJ_per_mol": {"ωB97M-V": 339.1, "PBE0-D3(BJ)": 310.2, "r²SCAN-D4": 297.7, "ωB97M(2)": 333.7, "CCSD(T)": 327.7}, "agreement": "The 5 values agree on its sign. They span 41 kJ/mol, or 12% of ωB97M-V's.", "its_parts_kJ_per_mol": {"ωB97M-V electronic energy": 351.2, "spin–orbit shift": 0.0, "PBE0-D3(BJ) zero-point energy": -15.0, "heating to 298 K": 2.9}, "PBE0-D3(BJ)_entropy_at_298_K_J_per_mol_K": 213, "ωB97M-V_Gibbs_energy_at_1_bar_kJ_per_mol": {"298 K": 276, "500 K": 231, "700 K": 186}, "D3(BJ)_dispersion's_part_of_PBE0's_value_kJ_per_mol": 14.8}, "the_broken_bond_in_PBE0-D3(BJ)": {"ligand": "nPr", "distances_Å": {"Al–C": 1.972}, "bond_order": 0.81, "relaxed_force_constant_N_per_m": 212, "ligand's_intrinsic_charge_e": -0.36, "ligand's_Bader_charge_e": -0.76, "electronic_energy_to_part_the_unrelaxed_fragments_kJ_per_mol": 362, "their_relaxation_afterwards_kJ_per_mol": {"the rest": -1, "the ligand": -39}}, "ceilings_on_the_rate": {"method": "A rough ceiling, as no path was searched: the equilibrium constant, times the rate at which the two products would rejoin if every collision of hard spheres 5 Å across did so, and at most kT/h. A barrier to rejoining, a change of spin or the need to line up makes the real rate lower, perhaps by powers of ten. It's the forward rate alone, in the high-pressure limit, so a small molecule at a reactor's pressure can be far slower, and a surface far faster. The rates aren't checked against measurements, and an error of 10 kJ/mol changes one 8-fold at 300 °C. The methods share their entropies, whose error can be tenfold too, and isn't in the spread.", "200 °C": {"log10_of_the_rate_per_s": {"ωB97M-V": -16.3, "PBE0-D3(BJ)": -13.1, "r²SCAN-D4": -11.7, "ωB97M(2)": -15.7, "CCSD(T)": -15.0}, "spread_across_methods_in_powers_of_ten": 4.6, "in_ωB97M-V": {"set_by": "the products' parting", "ΔH_kJ_per_mol": 338, "log10_of_the_prefactor_of_exp(−ΔH/RT)_per_s": 21.1}}, "300 °C": {"log10_of_the_rate_per_s": {"ωB97M-V": -9.7, "PBE0-D3(BJ)": -7.1, "r²SCAN-D4": -5.9, "ωB97M(2)": -9.2, "CCSD(T)": -8.7}, "spread_across_methods_in_powers_of_ten": 3.8, "in_ωB97M-V": {"set_by": "the products' parting", "ΔH_kJ_per_mol": 338, "log10_of_the_prefactor_of_exp(−ΔH/RT)_per_s": 21.1}}, "400 °C": {"log10_of_the_rate_per_s": {"ωB97M-V": -5.1, "PBE0-D3(BJ)": -2.9, "r²SCAN-D4": -1.9, "ωB97M(2)": -4.7, "CCSD(T)": -4.2}, "spread_across_methods_in_powers_of_ten": 3.2, "in_ωB97M-V": {"set_by": "the products' parting", "ΔH_kJ_per_mol": 337, "log10_of_the_prefactor_of_exp(−ΔH/RT)_per_s": 21.0}}}, "species": [{"species": "Al(nPr)3", "name": "tripropylaluminium", "formula": "C9H21Al", "spin": "singlet", "starts_relaxed": {"by the learned potential": 48, "by DFT, until clearly higher": 2}, "in_PBE0-D3(BJ)": {"bonds_to_the_centre": [{"ligand": "nPr", "count": 3, "distances_Å": {"Al–C": 1.971}, "bond_order": 0.81, "relaxed_force_constant_N_per_m": 212, "ligand's_intrinsic_charge_e": -0.36}], "angles_degrees": {"C–Al–C": [120]}, "centre's_charge_e": {"intrinsic": 1.08, "Bader": 2.27}, "dipole_moment_D": 0.15, "highest_filled_level_eV": -6.85, "orbital_gap_eV": 6.48, "zero_point_energy_kJ_per_mol": 733.2, "entropy_at_298_K_J_per_mol_K": 501, "strongest_harmonic_infrared_bands_[cm⁻¹,km/mol]": [[658, 189], [3024, 200], [3060, 77], [3090, 192], [3115, 108]], "atoms_Å": "Al 0.000 0.000 0.000; C -2.749 -0.048 1.906; C -2.840 0.572 0.521; C -1.531 1.238 0.100; H -2.485 0.704 2.654; H -1.979 -0.828 1.941; H -3.689 -0.509 2.214; H -3.667 1.291 0.508; H -3.111 -0.206 -0.200; H -1.649 1.708 -0.886; H -1.298 2.065 0.783; C 0.463 -2.945 1.510; C 0.664 -2.867 0.006; C -0.266 -1.843 -0.646; H 1.115 -3.688 1.974; H 0.677 -1.983 1.990; H -0.570 -3.208 1.754; H 1.707 -2.606 -0.202; H 0.513 -3.863 -0.426; H -1.311 -2.142 -0.498; H -0.121 -1.844 -1.736; C 1.334 1.078 2.873; C 1.859 1.658 1.570; C 1.814 0.644 0.427; H 1.908 0.196 3.168; H 0.286 0.768 2.776; H 1.381 1.797 3.693; H 1.266 2.540 1.307; H 2.881 2.022 1.729; H 2.236 1.087 -0.485; H 2.467 -0.207 0.659"}}, {"species": "Al(nPr)2", "name": "dipropylaluminium", "formula": "C6H14Al", "spin": "doublet", "⟨S²⟩_in_ωB97M-V": 0.751, "starts_relaxed": {"by the learned potential": 32, "by DFT, until clearly higher": 3}, "in_PBE0-D3(BJ)": {"bonds_to_the_centre": [{"ligand": "nPr", "count": 2, "distances_Å": {"Al–C": 1.987}, "bond_order": 0.85, "relaxed_force_constant_N_per_m": 191, "ligand's_intrinsic_charge_e": -0.34}], "angles_degrees": {"C–Al–C": [118]}, "centre's_charge_e": {"intrinsic": 0.68, "Bader": 1.47}, "centre's_intrinsic_spin_population": 0.82, "dipole_moment_D": 0.68, "highest_filled_level_eV": -4.84, "orbital_gap_eV": 3.14, "zero_point_energy_kJ_per_mol": 486.6, "entropy_at_298_K_J_per_mol_K": 428, "strongest_harmonic_infrared_bands_[cm⁻¹,km/mol]": [[626, 47], [1493, 26], [3024, 126], [3090, 129], [3117, 68]], "atoms_Å": "Al 0.000 0.000 0.000; C 1.871 1.264 2.457; C 0.626 2.028 2.036; C -0.498 1.099 1.579; H 2.663 1.930 2.804; H 1.645 0.562 3.264; H 2.281 0.683 1.623; H 0.885 2.724 1.232; H 0.290 2.652 2.873; H -0.819 0.455 2.404; H -1.388 1.676 1.293; C 3.058 -0.766 -1.312; C 2.031 -0.083 -2.198; C 1.119 0.849 -1.406; H 3.722 -1.420 -1.880; H 2.567 -1.381 -0.548; H 3.678 -0.031 -0.791; H 2.551 0.468 -2.989; H 1.431 -0.845 -2.706; H 1.711 1.641 -0.929; H 0.419 1.366 -2.078"}}, {"species": "nPr", "name": "propyl radical", "formula": "C3H7", "smiles": "[CH2]CC", "spin": "doublet", "⟨S²⟩_in_ωB97M-V": 0.753}], "run_times": ["search over shapes, conformers and spins, with the learned potential OrbMol-v2, 3 runs (10 to 31 atoms): 22 to 449 s each on 4 vCPUs (AMD EPYC, Intel Xeon).", "PBE0-D3(BJ) relaxations and vibrations, in the DFT code (31 atoms): 211 s on 16 vCPUs (Intel Xeon).", "single points in four functionals, with PBE0's charges and bond orders, in the DFT code (31 atoms): 120 s on 16 vCPUs (AMD EPYC).", "PBE0-D3(BJ) relaxations and vibrations, in the DFT code (21 atoms): 348 s on 8 vCPUs (AMD EPYC).", "single points in four functionals, with PBE0's charges and bond orders, in the DFT code (21 atoms): 142 s on 8 vCPUs (AMD EPYC).", "PBE0-D3(BJ) relaxations and vibrations, in the DFT code (10 atoms): 15 s on 4 vCPUs (AMD EPYC).", "single points in four functionals, with PBE0's charges and bond orders, in the DFT code (10 atoms): 35 s on 4 vCPUs (AMD EPYC).", "CCSD(T) in a triple-zeta basis, and MP2 in a quadruple-zeta one, in the DFT code (31 atoms): 35 s on one H100.", "CCSD(T) in a triple-zeta basis, and MP2 in a quadruple-zeta one, in the DFT code, in which at least one calculation stopped for want of memory (21 atoms): 202 s on 16 vCPUs (AMD EPYC).", "CCSD(T) in a triple-zeta basis, and MP2 in a quadruple-zeta one, in the DFT code (21 atoms): 714 s on 32 vCPUs (AMD EPYC).", "CCSD(T) in a triple-zeta basis, and MP2 in a quadruple-zeta one, in the DFT code (10 atoms): 22 s on 8 vCPUs (AMD EPYC).", "PBE0-D3(BJ) single points of the two unrelaxed fragments, in the DFT code (21 atoms): 16 s on 8 vCPUs (AMD EPYC)."]}